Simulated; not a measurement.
{"formula": "Nb4P2S21", "space_group": "C2", "property": "refractive index and optical absorption", "method": {"name": "r²SCAN+rVV10 by independent particles, moved to HSE06's gap, without excitons, local fields, phonons or spin–orbit coupling", "program": "dft", "known_error": "In our tests on 54 crystals with direct gaps over 1.2 eV, it missed the refractive index measured below the gap by 3% on average, while Abbe numbers were about a quarter too high, and absorption near the edge was often only half the measured."}, "notes": ["Local fields would lower the index and the absorption most for light polarised perpendicular to its layers. In our tests on four layered semiconductors, that index less the one within the layers was 0.2 to 0.6 too high, so a large birefringence may be half the real one, and a small one many times too small or of the wrong sign.", "The onsets share the error of HSE06's gap. In our tests on 150 semiconductors to which it gave 1 to 4 eV, HSE06 missed the measured gap by 0.3 eV on average, and was up to about 1 eV too narrow in ionic ones.", "Coordinates of k are in the reciprocal axes of the conventional cell.", "The remaining notes are on the crystal's structure and ground state.", "The gap in r²SCAN+rVV10 is typically 20 to 30% too narrow, by our tests."], "values": {"refractive_index_at_long_wavelengths": 2.5, "electronic_permittivity": 6.27, "refractive_index_at_589_nm": 2.68, "refractive_index_at_589_nm_by_polarisation": {"perpendicular to the bc plane": 2.58, "along b": 2.61, "along c": 2.86}, "birefringence_at_long_wavelengths": 0.197, "birefringence_at_589_nm": 0.286, "abbe_number": null, "onset_of_direct_absorption_at_1_per_μm_eV": 2.53, "onset_above_band_gap_eV": 0.36, "onset_of_direct_absorption_at_10_per_μm_eV": 3.35, "direct_absorption_at_589_nm_per_μm": 0, "efficiency_of_an_ideal_solar_cell_0.5_μm_thick_by_direct_absorption_percent": 11.5}, "structure": {"cell": {"a": 26.099, "b": 7.507, "c": 13.047, "beta": 103.06}, "sites": [["Nb", "4c", 0.1427, 0, 0.1776], ["Nb", "4c", 0.1427, 0.878, 0.97], ["Nb", "4c", 0.1427, 0.0035, 0.4702], ["Nb", "4c", 0.1435, 0.88, 0.678], ["P", "4c", 0.1087, 0.3307, 0.3083], ["P", "4c", 0.1103, 0.549, 0.8081], ["S", "4c", 0.0015, 0.4396, 0.1541], ["S", "4c", 0.0547, 0.3355, 0.7755], ["S", "4c", 0.0528, 0.5428, 0.2837], ["S", "4c", 0.0719, 0.8138, 0.0689], ["S", "4c", 0.0719, 0.064, 0.5689], ["S", "4c", 0.0727, 0.0685, 0.014], ["S", "4c", 0.0721, 0.087, 0.2919], ["S", "4c", 0.0729, 0.7913, 0.7904], ["S", "4c", 0.0736, 0.8088, 0.5154], ["S", "4c", 0.1482, 0.5342, 0.96], ["S", "4c", 0.1499, 0.343, 0.1955], ["S", "4c", 0.1486, 0.3506, 0.4586], ["S", "4c", 0.1536, 0.5346, 0.6992], ["S", "4c", 0.1593, 0.1005, 0.8326], ["S", "4c", 0.1595, 0.7807, 0.3319], ["S", "4c", 0.2113, 0.8928, 0.8548], ["S", "4c", 0.2108, 0.9905, 0.3546], ["S", "4c", 0.2126, 0.0658, 0.083], ["S", "4c", 0.2123, 0.0757, 0.6281], ["S", "4c", 0.2125, 0.808, 0.1281], ["S", "4c", 0.2134, 0.818, 0.5829]], "relaxed_in": "r²SCAN+rVV10", "starting_structure": "a calculated one from the Materials Project"}, "ground_state": {"method": "r²SCAN+rVV10", "program": "dft", "energy_above_hull_meV_per_atom": 0, "magnetic_order": "none"}, "notes_on_the_results": {"notes": ["Every transition is moved up by 0.73 eV, which makes the least direct gap 2.17 eV, as in HSE06. That is also its band gap.", "The transition across r²SCAN+rVV10's least direct gap, at the zone-boundary point k = (0.5, 0.5, 0), is weak: its Kane energy 2|p|²/m is 0.01 eV, as a mean over polarisations. The first transition at that point whose mean Kane energy is 1 eV or more lies 1.89 eV higher.", "Direct absorption that is under 1 per μm, but can still matter in a thick piece, begins at the least direct gap of 2.17 eV.", "Some polarisation reaches 1 per μm at 2.41 eV, and at 2.74 eV all of them do, a spread of 0.33 eV. The first polarisation lies nearly perpendicular to the bc plane and the last nearly perpendicular to the bc plane, 2° apart. In between, the strongest absorption falls back to 1.0 per μm, at 2.50 eV.", "Up to 9 eV, the mean ε₂, smoothed by 0.1 eV, has a peak of 8.0 at 5.8 eV.", "The mean index rises by 0.1634 from 656 to 486 nm, for an Abbe number of 10.3, which doesn't count, since the crystal absorbs at or near those wavelengths.", "Sunlight (AM1.5G) offers 11.2 mA/cm² above the band gap of 2.17 eV, of which a film 500 nm thick on a mirror, with no reflection at its front, absorbs 6.7. With only the radiative loss of a perfect absorber with that gap, a film's efficiency would be 11.5%."]}, "run_times": {"this_property": ["HSE06 single point with band energies (54 atoms, 6 k-points, bands at 4 k-points): 75 s on 32 vCPUs (AMD EPYC).", "r²SCAN+rVV10 single point with independent-particle optics (54 atoms, 16 k-points, 457 bands, k·p interpolation between the k-points): 1.9 min on 16 vCPUs (Intel Xeon).", "r²SCAN+rVV10 single point with independent-particle optics (54 atoms, 16 k-points, 1 k-point for the optics, 117 empty bands): 2.8 min on 16 vCPUs (Intel Xeon).", "Together these used 1.9 vCPU-hours."]}}